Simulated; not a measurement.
{"series": "dissociative adsorption, as the site's atoms change (reaction: PH₃(g) → PH₂* + H*; crystal: Si; face: (110); cover of the other sites: H; site: two bonded surface atoms)", "what_changes": "the site's atoms", "about": "These values are gathered from the members' own records, and the series may have further members that aren't given here. A pair of members is compared in the methods that have both. The methods disagree on it if two put it in opposite orders, each by more than any stated margin, and it's otherwise too close to tell if one is within that margin. Signs are counted likewise. A percentage is null where the mean size is within the margin. Agreement between methods doesn't show that they're right.", "quantities": [{"quantity": "the barrier from the lowest earlier minimum on the surface to the saddle, in eV", "methods_and_checks": ["Plane-wave PAW DFT on slabs in the DFT code, with no zero-point terms. A learned potential proposed the structures, r²SCAN+rVV10 converged them, and any other method is a single point on those. This sort of step missed our check against measurements. Against 3 measured activation energies of hydrides' and HCl's sticking on Si(001) and Ge(001), with zero-point terms added and the lowest of our mechanisms for each, r²SCAN+rVV10 was off by 0.33 eV on average (98% of their mean size), and too low in each. On the same structures the error was 0.26 eV (77%) in HSE06-D3(BJ), 0.21 eV (62%) in rev-vdW-DF2, 0.19 eV (57%) in RPBE. An apparent activation energy of sticking is only a rough measure of the saddle's energy from the gas. RPBE has no dispersion term, so can put a state that dispersion binds, as it does a large adsorbed molecule, far too high. The methods' agreement is therefore also counted without it. A value “on a cluster” is a hybrid's on the slab, corrected to the named method on a cluster that is cut from it, and so isn't independent of that hybrid's."], "members": [{"member": "at two bonded surface atoms (bare Ge and bare Ge)", "r²SCAN+rVV10": 0.75, "CCSD(T) on a cluster": 0.96, "HSE06-D3(BJ)": 0.87, "rev-vdW-DF2": 0.79, "RPBE": 0.78, "ωB97M-V on a cluster": 1.1}, {"member": "at two bonded surface atoms (bare Si and bare Ge)", "note": "Its reaction energy is for the product in which PH₂ goes to the Ge atom and H to the Si atom, and its other values are for a path on which PH₂ goes to the Si atom and H to the Ge atom.", "r²SCAN+rVV10": 0.72, "CCSD(T) on a cluster": 0.92, "HSE06-D3(BJ)": 0.82, "rev-vdW-DF2": 0.72, "RPBE": 0.7, "ωB97M-V on a cluster": 1.03}, {"member": "at two bonded surface atoms (bare Si and bare Si)", "r²SCAN+rVV10": 0.59, "CCSD(T) on a cluster": 0.79, "HSE06-D3(BJ)": 0.67, "rev-vdW-DF2": 0.58, "RPBE": 0.55, "ωB97M-V on a cluster": 0.88}], "agreement": {"margin": 0.03, "all methods but CCSD(T) on a cluster and RPBE and ωB97M-V on a cluster": {"on_each_member's_sign": {"agree": 3, "disagree": 0}, "on_each_pair's_order": {"agree": 2, "disagree": 0, "too_close_to_tell": 1}}, "all methods": {"on_each_member's_sign": {"agree": 3, "disagree": 0}, "on_each_pair's_order": {"agree": 2, "disagree": 0, "too_close_to_tell": 1}}, "HSE06-D3(BJ) against r²SCAN+rVV10": {"on_each_member's_sign": {"agree": 3, "disagree": 0}, "on_each_pair's_order": {"agree": 2, "disagree": 0, "too_close_to_tell": 1}, "mean_difference": 0.1, "mean_absolute_difference_as_percent_of_the_mean_size": 14.6, "mean_absolute_difference_in_changes_between_members_as_percent_of_their_mean_size": 25.0}, "rev-vdW-DF2 against r²SCAN+rVV10": {"on_each_member's_sign": {"agree": 3, "disagree": 0}, "on_each_pair's_order": {"agree": 2, "disagree": 0, "too_close_to_tell": 1}, "mean_difference": 0.01, "mean_absolute_difference_as_percent_of_the_mean_size": 2.4, "mean_absolute_difference_in_changes_between_members_as_percent_of_their_mean_size": 31.3}, "CCSD(T) on a cluster against r²SCAN+rVV10": {"on_each_member's_sign": {"agree": 3, "disagree": 0}, "on_each_pair's_order": {"agree": 2, "disagree": 0, "too_close_to_tell": 1}, "mean_difference": 0.203, "mean_absolute_difference_as_percent_of_the_mean_size": 29.6, "mean_absolute_difference_in_changes_between_members_as_percent_of_their_mean_size": 6.2}, "RPBE against r²SCAN+rVV10": {"on_each_member's_sign": {"agree": 3, "disagree": 0}, "on_each_pair's_order": {"agree": 2, "disagree": 0, "too_close_to_tell": 1}, "mean_difference": -0.01, "mean_absolute_difference_as_percent_of_the_mean_size": 4.4, "mean_absolute_difference_in_changes_between_members_as_percent_of_their_mean_size": 43.7}, "ωB97M-V on a cluster against r²SCAN+rVV10": {"on_each_member's_sign": {"agree": 3, "disagree": 0}, "on_each_pair's_order": {"agree": 2, "disagree": 0, "too_close_to_tell": 1}, "mean_difference": 0.317, "mean_absolute_difference_as_percent_of_the_mean_size": 46.1, "mean_absolute_difference_in_changes_between_members_as_percent_of_their_mean_size": 37.5}}}, {"quantity": "the largest rise on the whole way from the reactants to the products, any desorption included, in eV", "methods_and_checks": ["Plane-wave PAW DFT on slabs in the DFT code, with no zero-point terms. A learned potential proposed the structures, r²SCAN+rVV10 converged them, and any other method is a single point on those. This sort of step missed our check against measurements. Against 3 measured activation energies of hydrides' and HCl's sticking on Si(001) and Ge(001), with zero-point terms added and the lowest of our mechanisms for each, r²SCAN+rVV10 was off by 0.33 eV on average (98% of their mean size), and too low in each. On the same structures the error was 0.26 eV (77%) in HSE06-D3(BJ), 0.21 eV (62%) in rev-vdW-DF2, 0.19 eV (57%) in RPBE. An apparent activation energy of sticking is only a rough measure of the saddle's energy from the gas. RPBE has no dispersion term, so can put a state that dispersion binds, as it does a large adsorbed molecule, far too high. The methods' agreement is therefore also counted without it. A value “on a cluster” is a hybrid's on the slab, corrected to the named method on a cluster that is cut from it, and so isn't independent of that hybrid's."], "members": [{"member": "at two bonded surface atoms (bare Ge and bare Ge)", "r²SCAN+rVV10": 0.75, "CCSD(T) on a cluster": 0.96, "HSE06-D3(BJ)": 0.87, "rev-vdW-DF2": 0.79, "RPBE": 0.78, "ωB97M-V on a cluster": 1.1}, {"member": "at two bonded surface atoms (bare Si and bare Ge)", "note": "Its reaction energy is for the product in which PH₂ goes to the Ge atom and H to the Si atom, and its other values are for a path on which PH₂ goes to the Si atom and H to the Ge atom.", "r²SCAN+rVV10": 0.72, "CCSD(T) on a cluster": 0.92, "HSE06-D3(BJ)": 0.82, "rev-vdW-DF2": 0.72, "RPBE": 0.7, "ωB97M-V on a cluster": 1.03}, {"member": "at two bonded surface atoms (bare Si and bare Si)", "r²SCAN+rVV10": 0.59, "CCSD(T) on a cluster": 0.79, "HSE06-D3(BJ)": 0.67, "rev-vdW-DF2": 0.58, "RPBE": 0.55, "ωB97M-V on a cluster": 0.88}], "agreement": {"margin": 0.03, "all methods but CCSD(T) on a cluster and RPBE and ωB97M-V on a cluster": {"on_each_member's_sign": {"agree": 3, "disagree": 0}, "on_each_pair's_order": {"agree": 2, "disagree": 0, "too_close_to_tell": 1}}, "all methods": {"on_each_member's_sign": {"agree": 3, "disagree": 0}, "on_each_pair's_order": {"agree": 2, "disagree": 0, "too_close_to_tell": 1}}, "HSE06-D3(BJ) against r²SCAN+rVV10": {"on_each_member's_sign": {"agree": 3, "disagree": 0}, "on_each_pair's_order": {"agree": 2, "disagree": 0, "too_close_to_tell": 1}, "mean_difference": 0.1, "mean_absolute_difference_as_percent_of_the_mean_size": 14.6, "mean_absolute_difference_in_changes_between_members_as_percent_of_their_mean_size": 25.0}, "rev-vdW-DF2 against r²SCAN+rVV10": {"on_each_member's_sign": {"agree": 3, "disagree": 0}, "on_each_pair's_order": {"agree": 2, "disagree": 0, "too_close_to_tell": 1}, "mean_difference": 0.01, "mean_absolute_difference_as_percent_of_the_mean_size": 2.4, "mean_absolute_difference_in_changes_between_members_as_percent_of_their_mean_size": 31.3}, "CCSD(T) on a cluster against r²SCAN+rVV10": {"on_each_member's_sign": {"agree": 3, "disagree": 0}, "on_each_pair's_order": {"agree": 2, "disagree": 0, "too_close_to_tell": 1}, "mean_difference": 0.203, "mean_absolute_difference_as_percent_of_the_mean_size": 29.6, "mean_absolute_difference_in_changes_between_members_as_percent_of_their_mean_size": 6.2}, "RPBE against r²SCAN+rVV10": {"on_each_member's_sign": {"agree": 3, "disagree": 0}, "on_each_pair's_order": {"agree": 2, "disagree": 0, "too_close_to_tell": 1}, "mean_difference": -0.01, "mean_absolute_difference_as_percent_of_the_mean_size": 4.4, "mean_absolute_difference_in_changes_between_members_as_percent_of_their_mean_size": 43.7}, "ωB97M-V on a cluster against r²SCAN+rVV10": {"on_each_member's_sign": {"agree": 3, "disagree": 0}, "on_each_pair's_order": {"agree": 2, "disagree": 0, "too_close_to_tell": 1}, "mean_difference": 0.317, "mean_absolute_difference_as_percent_of_the_mean_size": 46.1, "mean_absolute_difference_in_changes_between_members_as_percent_of_their_mean_size": 37.5}}}, {"quantity": "the saddle's energy from the gas, in eV", "methods_and_checks": ["Plane-wave PAW DFT on slabs in the DFT code, with no zero-point terms. A learned potential proposed the structures, r²SCAN+rVV10 converged them, and any other method is a single point on those. This sort of step missed our check against measurements. Against 3 measured activation energies of hydrides' and HCl's sticking on Si(001) and Ge(001), with zero-point terms added and the lowest of our mechanisms for each, r²SCAN+rVV10 was off by 0.33 eV on average (98% of their mean size), and too low in each. On the same structures the error was 0.26 eV (77%) in HSE06-D3(BJ), 0.21 eV (62%) in rev-vdW-DF2, 0.19 eV (57%) in RPBE. An apparent activation energy of sticking is only a rough measure of the saddle's energy from the gas. RPBE has no dispersion term, so can put a state that dispersion binds, as it does a large adsorbed molecule, far too high. The methods' agreement is therefore also counted without it. A value “on a cluster” is a hybrid's on the slab, corrected to the named method on a cluster that is cut from it, and so isn't independent of that hybrid's."], "members": [{"member": "at two bonded surface atoms (bare Ge and bare Ge)", "r²SCAN+rVV10": -0.14, "CCSD(T) on a cluster": 0.05, "HSE06-D3(BJ)": -0.15, "rev-vdW-DF2": 0.05, "RPBE": 0.56, "ωB97M-V on a cluster": 0.19}, {"member": "at two bonded surface atoms (bare Si and bare Ge)", "note": "Its reaction energy is for the product in which PH₂ goes to the Ge atom and H to the Si atom, and its other values are for a path on which PH₂ goes to the Si atom and H to the Ge atom.", "r²SCAN+rVV10": -0.4, "CCSD(T) on a cluster": -0.16, "HSE06-D3(BJ)": -0.42, "rev-vdW-DF2": -0.22, "RPBE": 0.27, "ωB97M-V on a cluster": -0.06}, {"member": "at two bonded surface atoms (bare Si and bare Si)", "r²SCAN+rVV10": -0.53, "CCSD(T) on a cluster": -0.27, "HSE06-D3(BJ)": -0.57, "rev-vdW-DF2": -0.39, "RPBE": 0.08, "ωB97M-V on a cluster": -0.21}], "agreement": {"margin": 0.03, "all methods but CCSD(T) on a cluster and RPBE and ωB97M-V on a cluster": {"on_each_member's_sign": {"agree": 2, "disagree": 1}, "on_each_pair's_order": {"agree": 3, "disagree": 0}}, "all methods": {"on_each_member's_sign": {"agree": 0, "disagree": 3}, "on_each_pair's_order": {"agree": 3, "disagree": 0}}, "HSE06-D3(BJ) against r²SCAN+rVV10": {"on_each_member's_sign": {"agree": 3, "disagree": 0}, "on_each_pair's_order": {"agree": 3, "disagree": 0}, "mean_difference": -0.0233, "mean_absolute_difference_as_percent_of_the_mean_size": 6.5, "mean_absolute_difference_in_changes_between_members_as_percent_of_their_mean_size": 7.7}, "rev-vdW-DF2 against r²SCAN+rVV10": {"on_each_member's_sign": {"agree": 2, "disagree": 1}, "on_each_pair's_order": {"agree": 3, "disagree": 0}, "mean_difference": 0.17, "mean_absolute_difference_as_percent_of_the_mean_size": 47.7, "mean_absolute_difference_in_changes_between_members_as_percent_of_their_mean_size": 12.8}, "CCSD(T) on a cluster against r²SCAN+rVV10": {"on_each_member's_sign": {"agree": 2, "disagree": 1}, "on_each_pair's_order": {"agree": 3, "disagree": 0}, "mean_difference": 0.23, "mean_absolute_difference_as_percent_of_the_mean_size": 64.5, "mean_absolute_difference_in_changes_between_members_as_percent_of_their_mean_size": 17.9}, "RPBE against r²SCAN+rVV10": {"on_each_member's_sign": {"agree": 0, "disagree": 3}, "on_each_pair's_order": {"agree": 3, "disagree": 0}, "mean_difference": 0.66, "mean_absolute_difference_as_percent_of_the_mean_size": 185.0, "mean_absolute_difference_in_changes_between_members_as_percent_of_their_mean_size": 23.1}, "ωB97M-V on a cluster against r²SCAN+rVV10": {"on_each_member's_sign": {"agree": 2, "disagree": 1}, "on_each_pair's_order": {"agree": 3, "disagree": 0}, "mean_difference": 0.33, "mean_absolute_difference_as_percent_of_the_mean_size": 92.5, "mean_absolute_difference_in_changes_between_members_as_percent_of_their_mean_size": 5.1}}}, {"quantity": "the adsorption energy, in eV", "methods_and_checks": ["Plane-wave PAW DFT on slabs in the DFT code, with no zero-point terms. A learned potential proposed the structures, r²SCAN+rVV10 converged them, and any other method is a single point on those. This sort of step missed our check against measurements. Against 3 measured activation energies of hydrides' and HCl's sticking on Si(001) and Ge(001), with zero-point terms added and the lowest of our mechanisms for each, r²SCAN+rVV10 was off by 0.33 eV on average (98% of their mean size), and too low in each. On the same structures the error was 0.26 eV (77%) in HSE06-D3(BJ), 0.21 eV (62%) in rev-vdW-DF2, 0.19 eV (57%) in RPBE. An apparent activation energy of sticking is only a rough measure of the saddle's energy from the gas. RPBE has no dispersion term, so can put a state that dispersion binds, as it does a large adsorbed molecule, far too high. The methods' agreement is therefore also counted without it. A value “on a cluster” is a hybrid's on the slab, corrected to the named method on a cluster that is cut from it, and so isn't independent of that hybrid's."], "members": [{"member": "at two bonded surface atoms (bare Ge and bare Ge)", "r²SCAN+rVV10": -0.9, "CCSD(T) on a cluster": -0.91, "HSE06-D3(BJ)": -1.03, "rev-vdW-DF2": -0.74, "RPBE": -0.22, "ωB97M-V on a cluster": -0.91}, {"member": "at two bonded surface atoms (bare Si and bare Ge)", "note": "Its reaction energy is for the product in which PH₂ goes to the Ge atom and H to the Si atom, and its other values are for a path on which PH₂ goes to the Si atom and H to the Ge atom.", "r²SCAN+rVV10": -1.12, "CCSD(T) on a cluster": -1.08, "HSE06-D3(BJ)": -1.24, "rev-vdW-DF2": -0.95, "RPBE": -0.43, "ωB97M-V on a cluster": -1.09}, {"member": "at two bonded surface atoms (bare Si and bare Si)", "r²SCAN+rVV10": -1.12, "CCSD(T) on a cluster": -1.06, "HSE06-D3(BJ)": -1.24, "rev-vdW-DF2": -0.97, "RPBE": -0.47, "ωB97M-V on a cluster": -1.09}], "agreement": {"margin": 0.03, "all methods but CCSD(T) on a cluster and RPBE and ωB97M-V on a cluster": {"on_each_member's_sign": {"agree": 3, "disagree": 0}, "on_each_pair's_order": {"agree": 2, "disagree": 0, "too_close_to_tell": 1}}, "all methods": {"on_each_member's_sign": {"agree": 3, "disagree": 0}, "on_each_pair's_order": {"agree": 2, "disagree": 0, "too_close_to_tell": 1}}, "HSE06-D3(BJ) against r²SCAN+rVV10": {"on_each_member's_sign": {"agree": 3, "disagree": 0}, "on_each_pair's_order": {"agree": 2, "disagree": 0, "too_close_to_tell": 1}, "mean_difference": -0.123, "mean_absolute_difference_as_percent_of_the_mean_size": 11.8, "mean_absolute_difference_in_changes_between_members_as_percent_of_their_mean_size": 4.5}, "rev-vdW-DF2 against r²SCAN+rVV10": {"on_each_member's_sign": {"agree": 3, "disagree": 0}, "on_each_pair's_order": {"agree": 2, "disagree": 0, "too_close_to_tell": 1}, "mean_difference": 0.16, "mean_absolute_difference_as_percent_of_the_mean_size": 15.3, "mean_absolute_difference_in_changes_between_members_as_percent_of_their_mean_size": 9.1}, "CCSD(T) on a cluster against r²SCAN+rVV10": {"on_each_member's_sign": {"agree": 3, "disagree": 0}, "on_each_pair's_order": {"agree": 2, "disagree": 0, "too_close_to_tell": 1}, "mean_difference": 0.03, "mean_absolute_difference_as_percent_of_the_mean_size": 3.5, "mean_absolute_difference_in_changes_between_members_as_percent_of_their_mean_size": 31.8}, "RPBE against r²SCAN+rVV10": {"on_each_member's_sign": {"agree": 3, "disagree": 0}, "on_each_pair's_order": {"agree": 2, "disagree": 0, "too_close_to_tell": 1}, "mean_difference": 0.673, "mean_absolute_difference_as_percent_of_the_mean_size": 64.3, "mean_absolute_difference_in_changes_between_members_as_percent_of_their_mean_size": 18.2}, "ωB97M-V on a cluster against r²SCAN+rVV10": {"on_each_member's_sign": {"agree": 3, "disagree": 0}, "on_each_pair's_order": {"agree": 2, "disagree": 0, "too_close_to_tell": 1}, "mean_difference": 0.0167, "mean_absolute_difference_as_percent_of_the_mean_size": 2.2, "mean_absolute_difference_in_changes_between_members_as_percent_of_their_mean_size": 18.2}}}, {"quantity": "the reaction energy, in eV", "methods_and_checks": ["Plane-wave PAW DFT on slabs in the DFT code, with no zero-point terms. A learned potential proposed the structures, r²SCAN+rVV10 converged them, and any other method is a single point on those. This sort of step missed our check against measurements. Against 3 measured activation energies of hydrides' and HCl's sticking on Si(001) and Ge(001), with zero-point terms added and the lowest of our mechanisms for each, r²SCAN+rVV10 was off by 0.33 eV on average (98% of their mean size), and too low in each. On the same structures the error was 0.26 eV (77%) in HSE06-D3(BJ), 0.21 eV (62%) in rev-vdW-DF2, 0.19 eV (57%) in RPBE. An apparent activation energy of sticking is only a rough measure of the saddle's energy from the gas. RPBE has no dispersion term, so can put a state that dispersion binds, as it does a large adsorbed molecule, far too high. The methods' agreement is therefore also counted without it. A value “on a cluster” is a hybrid's on the slab, corrected to the named method on a cluster that is cut from it, and so isn't independent of that hybrid's."], "members": [{"member": "at two bonded surface atoms (bare Ge and bare Ge)", "r²SCAN+rVV10": -1.74, "CCSD(T) on a cluster": -1.82, "HSE06-D3(BJ)": -1.82, "rev-vdW-DF2": -1.41, "RPBE": -0.91, "ωB97M-V on a cluster": -1.8}, {"member": "at two bonded surface atoms (bare Si and bare Ge)", "note": "Its reaction energy is for the product in which PH₂ goes to the Ge atom and H to the Si atom, and its other values are for a path on which PH₂ goes to the Si atom and H to the Ge atom.", "r²SCAN+rVV10": -2.11, "HSE06-D3(BJ)": -2.19, "rev-vdW-DF2": -1.82, "RPBE": -1.35}, {"member": "at two bonded surface atoms (bare Si and bare Si)", "r²SCAN+rVV10": -2.45, "CCSD(T) on a cluster": -2.46, "HSE06-D3(BJ)": -2.51, "rev-vdW-DF2": -2.21, "RPBE": -1.73, "ωB97M-V on a cluster": -2.46}], "agreement": {"margin": 0.03, "all methods but CCSD(T) on a cluster and RPBE and ωB97M-V on a cluster": {"on_each_member's_sign": {"agree": 3, "disagree": 0}, "on_each_pair's_order": {"agree": 3, "disagree": 0}}, "all methods": {"on_each_member's_sign": {"agree": 3, "disagree": 0}, "on_each_pair's_order": {"agree": 3, "disagree": 0}}, "HSE06-D3(BJ) against r²SCAN+rVV10": {"on_each_member's_sign": {"agree": 3, "disagree": 0}, "on_each_pair's_order": {"agree": 3, "disagree": 0}, "mean_difference": -0.0733, "mean_absolute_difference_as_percent_of_the_mean_size": 3.5, "mean_absolute_difference_in_changes_between_members_as_percent_of_their_mean_size": 2.8}, "rev-vdW-DF2 against r²SCAN+rVV10": {"on_each_member's_sign": {"agree": 3, "disagree": 0}, "on_each_pair's_order": {"agree": 3, "disagree": 0}, "mean_difference": 0.287, "mean_absolute_difference_as_percent_of_the_mean_size": 13.7, "mean_absolute_difference_in_changes_between_members_as_percent_of_their_mean_size": 12.7}, "RPBE against r²SCAN+rVV10": {"on_each_member's_sign": {"agree": 3, "disagree": 0}, "on_each_pair's_order": {"agree": 3, "disagree": 0}, "mean_difference": 0.77, "mean_absolute_difference_as_percent_of_the_mean_size": 36.7, "mean_absolute_difference_in_changes_between_members_as_percent_of_their_mean_size": 15.5}, "CCSD(T) on a cluster against r²SCAN+rVV10": {"on_each_member's_sign": {"agree": 2, "disagree": 0}, "on_each_pair's_order": {"agree": 1, "disagree": 0}, "mean_difference": -0.045, "mean_absolute_difference_as_percent_of_the_mean_size": 2.1, "mean_absolute_difference_in_changes_between_members_as_percent_of_their_mean_size": 9.9}, "ωB97M-V on a cluster against r²SCAN+rVV10": {"on_each_member's_sign": {"agree": 2, "disagree": 0}, "on_each_pair's_order": {"agree": 1, "disagree": 0}, "mean_difference": -0.035, "mean_absolute_difference_as_percent_of_the_mean_size": 1.7, "mean_absolute_difference_in_changes_between_members_as_percent_of_their_mean_size": 7.0}}}]}